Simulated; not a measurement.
{"formula": "NdBi2O4I", "space_group": "P4/mmm", "property": "point defect", "of": {"defect": "Pr on Nd's site"}, "method": {"name": "HSE06 supercell at one k-point, with the atoms held where r²SCAN left them after a search in PBEsol, and corrected for its size, with the 4f electrons of Pr held in the core, as many as Pr³⁺ has", "program": "VASP 6.6.1, with our DFT code for the band gap and the permittivities, and pydefect 0.10.1 for the correction", "known_error": "This sort of defect wasn't checked systematically, but donors' levels deeper than 0.1 eV were 0.3 eV from measured ones on average, and anion vacancies' 0.5 eV; any level at which the 4f shell of Pr gains or loses an electron is missing, and so is any charge that needs one."}, "notes": ["Charges from +2 to −2 were calculated, in a supercell of 64 atoms whose images lie 11.3 Å apart. There, at one mean-value k-point, away from Γ, VASP relaxed 15 defect structures with PBEsol, and then, with r²SCAN, the best at each charge that the defect held. A relaxation stops, often at its first step in the second functional, once it is predicted to gain under 4 meV more in the first or 8 meV in the second, and that gain is counted. One that runs out of steps may have up to 50 meV left. The size correction (after Kumagai and Oba) uses a static permittivity of 17 to 37 by axis.", "The 4f electrons of Pr are held in the core, so any band edge, level or trapping that they would bring is left out.", "An electron that might trap itself beside it wasn't sought. Only the nearest neighbours are listed, so longer bonds may be left out.", "The remaining notes are on the crystal's structure and ground state.", "Nd is calculated as trivalent, with its 4f electrons held in the core, so their moment and levels are left out. Its PAW file is pslibrary's, regenerated with an added f projector that was set by agreement with VASP.", "The gap in r²SCAN is typically 20 to 30% too narrow, by our tests.", "With spin–orbit coupling a gap in r²SCAN is usually too narrow, so it needn't be nearer the real one than the gap without.", "The ground state's values with spin–orbit coupling are our DFT code's without it, plus the changes that VASP finds in r²SCAN, since our DFT code can't add it with our PAW files that hold 4f electrons in the core."], "caution": "The crystal's structure or ground state is in some doubt; see the notes after the results.", "structure": {"cell": {"a": 3.978, "c": 9.744}, "sites": [["Nd", "1a", 0, 0, 0], ["Bi", "2h", 0.5, 0.5, 0.2587], ["O", "4i", 0, 0.5, 0.1499], ["I", "1b", 0, 0, 0.5]], "relaxed_in": "r²SCAN", "starting_structure": "a measured one from the Crystallography Open Database"}, "values": {"host_band_gap_eV": 2.04, "stable_charges": [0], "transition_levels": []}, "ground_state": {"method": "r²SCAN", "program": "our DFT code", "energy_above_hull_meV_per_atom": 0, "magnetic_order_without_4f_moments": "none"}, "notes_on_the_results": {"notes": ["VASP then ran HSE06 on one of the defect's structures and on the perfect cell, with the atoms held. Those are the states that were stable in r²SCAN or might become so, and the hybrid hasn't tested any other charge. The valence-band top is the perfect cell's highest level, moved by r²SCAN's step from its k-point to the true top, and the gap of 2.0 eV is HSE06's by our DFT code. These values leave out spin–orbit coupling, which narrows the ground state's gap by 0.34 eV. The 4f electrons of Nd are held in the core, so any band edge, level or trapping that they would bring is left out.", "The defect is neutral at every Fermi level, with no level found in the gap. No positive state was found to be stable in the gap. No negative state was found to be stable in the gap.", "Counting from the valence-band top, the study from r²SCAN's energies, in the same gap, has no level in the gap.", "At a charge of 0, it has 8 O at 2.48 Å, where Nd had 8 O at 2.47 Å.", "The remaining notes are on the crystal's structure and ground state.", "The ground state's band edges weren't searched for again with spin–orbit coupling, so its gap with that may be too wide."]}, "run_times": {"this_property": ["Our DFT code, r²SCAN single point, 2 runs (8 atoms): 6 s (64 k-points) and 10 s (256 k-points) on 4 vCPUs (Intel Xeon).", "Our DFT code, HSE06 single point with band energies (8 atoms, 64 k-points, bands at 1 k-point): 30 s on 16 vCPUs (Intel Xeon).", "Our DFT code, r²SCAN single point with band energies (8 atoms, 150 k-points, bands at 4 k-points): 7 s on 4 vCPUs (Intel Xeon).", "Our DFT code, r²SCAN DFPT Γ-point phonons, permittivity and Born charges with their ground state (8 atoms, 100 k-points, 400-point k-mesh for the field's response in a reduced basis, 864-point k-mesh for the sum of the electric susceptibility): 2.0 min on 16 vCPUs (AMD EPYC).", "pydefect, finite-size charge corrections, 17 runs: 2 to 4 s each on 4 vCPUs, summing to 42 s.", "Its runs, timed or not, include those on the perfect crystal, and the semilocal search for the defect's structures."]}}